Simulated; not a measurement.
{"formula": "MgNiI4", "space_group": "P2/m", "property": "magnetic ordering temperature, exchange couplings and magnons", "method": {"name": "r²SCAN+U+rVV10 (U = 2.4 eV on Ni) fit to collinear orders' energies, with a classical Monte Carlo", "program": "The DFT code and UppASD 6.0.2", "known_error": "On oxides and fluorides with a U it was mostly too low, and came within a quarter of the measured ordering temperature for 7 of 9 in our first test but only 1 of 11 in a second, where it gave 0.1 to 2 times the measured one, and it was far too high for a ferromagnetic iodide."}, "notes": ["These values belong to the calculated collinear order, which may well not be the real one, and another order would have others.", "The couplings are from the energies of collinear orders, with the relaxed crystal held. 18 runs were made, in cells of up to 24 atoms. The k-meshes have 16 to 36 points.", "The Curie–Weiss temperature is much rougher than an ordering temperature, and can have the wrong sign where couplings compete.", "With the same couplings, quantum spins S would have mean-field and Curie–Weiss temperatures (S + 1)/S times as large as these classical ones.", "With a U the couplings and magnons may still be too strong. Classical spins order too low, which can hide that in the temperature.", "The values leave out spin–orbit coupling.", "The remaining notes are on the crystal's structure and ground state.", "In our tests on five chlorides and bromides, the gap in r²SCAN with a U was up to 1.5 eV too narrow.", "With spin–orbit coupling a gap in r²SCAN+U+rVV10 is usually too narrow, so it needn't be nearer the real one than the gap without.", "r²SCAN+U+rVV10 can choose the wrong magnetic order, or give one to a crystal that really has none."], "caution": "Some of these results are doubtful; see the notes after them.", "values": {"neel_temperature_K": null}, "structure": {"cell": {"a": 7.035, "b": 4.042, "c": 6.772, "beta": 89.88}, "sites": [["Mg", "1a", 0, 0, 0], ["Ni", "1e", 0.5, 0.5, 0], ["I", "2m", 0.344, 0, 0.768], ["I", "2n", 0.1768, 0.5, 0.2437]], "relaxed_in": "r²SCAN+U+rVV10 (U = 2.4 eV on Ni)", "starting_structure": "a calculated one from the Alexandria database"}, "ground_state": {"method": "r²SCAN+U+rVV10", "program": "dft", "energy_above_hull_meV_per_atom": 15, "magnetic_order": "antiferromagnetic"}, "notes_on_the_results": {"notes": ["The fit is too poor for any of the figures below to be given as a value. Such a misfit comes from couplings of more than two spins, from orbitals that are filled differently in different orders, or from longer couplings than could be fitted.", "They are fitted to E = −Σ J e·e over pairs of unit vectors, so a positive J favours parallel spins. There are 6 couplings, out to 8.1 Å, which take in those of longer bonds. Of the couplings, 3 are too small to tell from none, and taken as none. The fit misses the energies by 0.81 meV per spin, where those energies span 13 meV per spin. The spins are Ni 2.0 μB, by the orders' net moments.", "The chief couplings in meV, each with the first atom's number of such neighbours and how their spins lie: Ni–Ni +3.81 (2 at 4.04 Å, parallel), −2.11 (2 at 8.08 Å, parallel), −1.25 (4 at 8.11 Å, opposed).", "All of one atom's couplings add up to: Ni +8.40 meV. In such a sum each counts as positive where it favours this order. In the model, parallel spins lie 5.0 meV per spin above this order, with the structure held.", "Cooled in UppASD, the model ends in a spiral or canted state, 0.27 meV per spin below this order. That gain is 6.0% of the cooled state's energy. In that state the Ni–Ni pairs at 4.04 Å that are parallel in this order have a mean cosine of +0.74, and the Ni–Ni pairs at 8.08 Å that are parallel in this order have a mean cosine of +0.09. The gain is under twice what the fit misses its own energies by, so it doesn't show which state is really lower.", "In a classical Monte Carlo (UppASD) the cooled state orders at 10 K, against 35 K in mean field. That state isn't the collinear order that was calculated. In one direction its order has next to no stiffness, since its layers or chains are hardly coupled or since couplings cancel, and a lone layer or chain of such spins never quite orders. So the Monte Carlo's figure is only an estimate: the temperature at which the order spreads across the finite sample that was simulated, or across one of its layers. Whether and where the real crystal orders would depend on its anisotropy and on quantum fluctuations, which are left out. The Curie–Weiss temperature is −6.2 K for these classical spins."]}, "run_times": {"this_property": ["r²SCAN+U+rVV10 single point, 14 runs (12 atoms, spin-polarised): from 18 s (24 k-points) to 29 s (36 k-points) on 4 vCPUs (Intel Xeon), summing to 5.0 min.", "r²SCAN+U+rVV10 single point, 4 runs (24 atoms, 16 k-points, spin-polarised): 12 to 25 s each on 16 vCPUs (Intel Xeon), summing to 77 s.", "UppASD, classical Heisenberg Monte Carlo temperature scan with the model's ground state (2 spins and 8 couplings per cell, supercells of some thousands of spins): 43 s on 16 vCPUs (AMD EPYC).", "Together these used 52 vCPU-minutes."]}}